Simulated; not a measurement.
{"formula": "Cs3Pb2I3Br4", "space_group": "Immm", "property": "refractive index and optical absorption", "method": {"name": "r²SCAN+rVV10 by independent particles, moved to HSE06's gap, without excitons, local fields, phonons or spin–orbit coupling", "program": "dft", "known_error": "In our tests on 54 crystals with direct gaps over 1.2 eV, it missed the refractive index measured below the gap by 3% on average, while Abbe numbers were about a quarter too high, and absorption near the edge was often only half the measured."}, "notes": ["If p, d or f levels of Pb and I form a band edge, spin–orbit coupling mixes them, which can shrink the spread between polarisations.", "The onsets share the error of HSE06's gap. In our tests on ten halides of Tl or Pb, HSE06 without spin–orbit coupling missed the measured gap by 0.3 eV on average, either way.", "If this is a halide perovskite, its gap with the coupling is far too narrow: in our tests by 0.5 eV with germanium, and in static cubic cells by 1.1 to 2.1 with tin and 1.5 with lead.", "Coordinates of k are in the reciprocal axes of the conventional cell.", "The remaining notes are on the crystal's structure and ground state.", "Without spin–orbit coupling, the gap in r²SCAN+rVV10 of a halide of Tl or Pb is typically about 10% too narrow.", "With spin–orbit coupling a gap in r²SCAN+rVV10 is usually too narrow, so it needn't be nearer the real one than the gap without."], "caution": "Some of these results are doubtful; see the notes after them.", "values": {"refractive_index_at_long_wavelengths": 2.05, "electronic_permittivity": 4.2, "refractive_index_at_589_nm": 2.25, "refractive_index_at_589_nm_by_polarisation": {"along a": 2.17, "along b": 2.44, "along c": 2.12}, "birefringence_at_long_wavelengths": 0.14, "birefringence_at_589_nm": 0.317, "abbe_number": null, "onset_of_direct_absorption_at_1_per_μm_eV": 2.38, "onset_above_band_gap_eV": 0.0, "onset_of_direct_absorption_at_10_per_μm_eV": 2.94, "direct_absorption_at_589_nm_per_μm": 0, "efficiency_of_an_ideal_solar_cell_0.5_μm_thick_by_direct_absorption_percent": 14.5}, "structure": {"cell": {"a": 5.888, "b": 6.234, "c": 30.391}, "sites": [["Cs", "2a", 0, 0, 0], ["Cs", "4i", 0, 0, 0.1817], ["Pb", "4i", 0, 0, 0.3931], ["I", "2c", 0.5, 0.5, 0], ["I", "4j", 0.5, 0, 0.0957], ["Br", "4i", 0, 0, 0.2973], ["Br", "4j", 0.5, 0, 0.3939]], "relaxed_in": "r²SCAN+rVV10", "starting_structure": "a calculated one from the Alexandria database"}, "ground_state": {"method": "r²SCAN+rVV10", "program": "dft", "energy_above_hull_meV_per_atom": 54, "magnetic_order": "none"}, "notes_on_the_results": {"notes": ["Every transition is moved up by 0.25 eV, which makes the least direct gap 2.38 eV, as in HSE06. That is also its band gap.", "The transition across r²SCAN+rVV10's least direct gap, at the zone-boundary point k = (0.5, 0.5, 0), is allowed: its Kane energy 2|p|²/m is 4.38 eV, as a mean over polarisations (0.18 along a, 13 along b and 0.00 along c). Another strong transition lies only 0.13 eV higher, and isn't counted.", "Some polarisation reaches 1 per μm at 2.38 eV, and at 3.18 eV all of them do, a spread of 0.80 eV. By axis, it is first reached at 2.49 eV along a, 2.38 eV along b and 3.18 eV along c.", "Up to 9 eV, the mean ε₂, smoothed by 0.1 eV, has peaks of 4.8 at 4.5 eV and 3.8 at 7.1 eV.", "The mean index rises by 0.2262 from 656 to 486 nm, for an Abbe number of 5.5, which doesn't count, since the crystal absorbs at or near those wavelengths.", "Sunlight (AM1.5G) offers 7.7 mA/cm² above the band gap of 2.38 eV, of which a film 500 nm thick on a mirror, with no reflection at its front, absorbs 7.6. With only the radiative loss of a perfect absorber with that gap, a film's efficiency would be 14.5%.", "Spin–orbit coupling, which is left out, narrows the least direct gap by 0.95 eV, and may move the onsets by as much. The absorption at 589 nm could then be much stronger. A solar cell's efficiency could be far from this one."]}, "run_times": {"this_property": ["HSE06 single point with band energies (12 atoms, 25 k-points, bands at 4 k-points): 23 s on 32 vCPUs (Intel Xeon).", "r²SCAN+rVV10 single point with independent-particle optics (12 atoms, 35 k-points, 158 bands, k·p interpolation between the k-points): 1.7 min on 4 vCPUs (Intel Xeon).", "r²SCAN+rVV10 single point with independent-particle optics (12 atoms, 35 k-points, 1 k-point for the optics, 29 empty bands): 68 s on 4 vCPUs (Intel Xeon).", "Together these used 23 vCPU-minutes."]}}